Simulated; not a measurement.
{"formula": "Tl3RuCl7", "space_group": "Cm", "property": "magnetic ground state among collinear orders", "method": {"name": "r²SCAN+rVV10", "program": "dft", "known_error": "On insulators without a U in our tests, it told rightly whether a magnet has a net moment or is an antiferromagnet in 124 of 135, missed measured ordered moments by 0.4 μB on average, and gave an order to 9 of 22 that really have none. Its competing phases and elements may have used any of our builds. Put on one zero, their energies agreed within 0.13 meV per atom in nine of ten, but about one magnetic run in fifty ended in another state."}, "notes": ["The moments are spins alone, and a site's is that within a sphere whose radius is about 0.4 of its atom's shortest bond. That holds only a third to three quarters of a 4d or 5d ion's spin.", "A label such as Cl1 counts that element's sites, in the structure's order.", "The values with spin–orbit coupling rest on a further run, with no atom moved and the spins started along c. All the others leave it out.", "Without a U, the gap in r²SCAN+rVV10 of a compound with moments on an open d shell can be several times too narrow.", "The magnetic orders were compared without spin–orbit coupling, which is strong on Ru, and can change which is lowest."], "caution": "Some of these results are doubtful; see the notes after them.", "structure": {"cell": {"a": 9.368, "b": 9.817, "c": 7.185, "beta": 112.12}, "sites": [["Tl", "2a", 0, 0, 0], ["Tl", "4b", 0.0262, 0.2529, 0.4333], ["Ru", "2a", 0.5171, 0, 0.9225], ["Cl", "2a", 0.3754, 0, 0.1259], ["Cl", "2a", 0.6565, 0, 0.7148], ["Cl", "2a", 0.9762, 0, 0.6024], ["Cl", "4b", 0.1823, 0.3283, 0.1157], ["Cl", "4b", 0.3613, 0.1735, 0.7239]], "relaxed_in": "r²SCAN+rVV10", "starting_structure": "a calculated one from the Alexandria database"}, "values": {"magnetic_order": "antiferromagnetic", "kind_of_order_is_decided_in_this_method": true, "net_moment_μB_per_formula_unit": 0.0, "site_moments_μB": {"Ru": [1.19, -1.19], "Cl1": [0.09, -0.09], "Cl2": [0.05, -0.05], "Cl4": [0.04, -0.04], "Cl5": [0.03, -0.03]}, "with_spin_orbit": {"sizes_of_spin_moments_μB": {"Ru": 1.18}}, "without_it_on_the_same_k_points": {"sizes_of_spin_moments_μB": {"Ru": 1.19}}, "list_of_orders": [{"order": "the ground state's order (spins opposed in none of the Ru–Ru pairs at 6.78 Å and all at 7.21 Å)", "energy_meV_per_magnetic_atom": -14.2}, {"order": "spins opposed in half of the Ru–Ru pairs at 6.78 Å and all at 7.21 Å", "energy_meV_per_magnetic_atom": -13.7}, {"order": "spins opposed in all of the Ru–Ru pairs at 6.78 Å and all at 7.21 Å", "energy_meV_per_magnetic_atom": -10.0}, {"order": "parallel spins", "energy_meV_per_magnetic_atom": 0}]}, "ground_state": {"method": "r²SCAN+rVV10", "program": "dft", "energy_above_hull_meV_per_atom": 80}, "notes_on_the_results": {"notes": ["By their coarse meshes of k-points, the list's energies can be several meV off.", "The crystal's relaxation moved far from the starting structure.", "Spins are parallel out to 6.78 Å, and opposed in all of the Ru–Ru pairs at 7.19 Å and in all at 8.50 Å. The spins form alternating (001) layers, 6.7 Å apart. With its spins parallel, the net moment is 2.00 μB per formula unit, which counts the spin outside the spheres too.", "This is the lowest state found from 11 collinear starts. The list's distances and energies, per Ru, are from rougher runs with fewer k-points, on the structure relaxed from parallel spins. With the two compared states relaxed and with the full k-points, this state lies 14.4 meV per Ru below parallel spins. The list leaves out further states, from +1.2 up."]}}